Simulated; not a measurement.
{"formula": "Zr6Fe2Ga", "space_group": "Immm", "property": "orbital make-up of the electronic states", "method": {"name": "r²SCAN, with Löwdin's projections of the states", "program": "our DFT code", "known_error": "In our tests on 61 crystals, our DFT code and VASP agreed within 0.05 eV on a centre and 1 point on a share nine times in ten, but another choice of orbitals often changes a share by 10 to 60% of itself, and typically moves a centre by 0.1 eV, or by 0.3 for an early metal's d and 0.7 for a metal's p."}, "notes": ["Our DFT code projects the states on free atoms' orbitals, made orthogonal by Löwdin's method, and our own script averages over energy, so counts and shares are approximate.", "A shell's centre is the mean energy of the middle 80% of its filled states, over all its element's atoms, and its marks are the means around their 10% and 90% points. Its count includes its share of the bonds, so a formally empty shell has one too.", "Energies are from the Fermi level, and states are counted down to −12 eV, or −17 for Zr 4d, Ga 4s and Ga 4p. A shell may have gaps between its marks, so its centre is a mean and needn't be a level. Weight in a distant band can pull a mark far out, and the centre too.", "Densities of states are of both spins, and are converged to about 5%, except beside narrow peaks and in dips. Those at the Fermi level are averaged over about 0.1 eV, so beside a steep edge they take in its tail.", "The rest of the states lies in shells that aren't named, such as most elements' outer s, or in no orbital, as between the atoms. Most metals' empty p shells aren't projected on, so their neighbours' counts and shares take in part of that weight.", "The remaining notes are on the crystal's structure and ground state.", "r²SCAN puts the magnetic metals Cr, Fe and Co too low in energy beside many of their compounds, so one that has been made can seem unstable, most of all where that element is among its competing phases.", "r²SCAN can give a metal moments that are too large, or that the real one lacks, and can choose the wrong order."], "caution": "The crystal's structure or ground state is in some doubt; see the notes after the results.", "values": {"filled_shells": {"Zr 4d": {"electrons_per_atom": 3.1, "centre_eV": -1.68, "lower_mark_eV": -3.5, "upper_mark_eV": -0.3}, "Fe 3d": {"electrons_per_atom": 6.8, "centre_eV": -2.19, "lower_mark_eV": -3.4, "upper_mark_eV": -0.7}, "Ga 4s": {"electrons_per_atom": 1.2, "centre_eV": -6.68, "lower_mark_eV": -7.4, "upper_mark_eV": -3.5}, "Ga 4p": {"electrons_per_atom": 2.6, "centre_eV": -2.28, "lower_mark_eV": -4.1, "upper_mark_eV": -0.7}}, "states_at_the_fermi_level_per_eV_per_atom": 0.88, "mean_states_per_eV_per_atom_in_ranges_from_the_fermi_level": {"−1.5 to 0 eV": 1.09, "−0.3 to 0 eV": 0.95, "0 to 0.3 eV": 0.99, "0 to 1.5 eV": 1.11}, "shares_at_the_fermi_level_percent": {"Zr 4d": 67, "Fe 3d": 17, "Ga 4p": 3, "Ga 4s": 1, "the rest": 13}, "states_at_the_fermi_level_per_eV_per_atom_of_its_element": {"Zr 4d": 0.88, "Fe 3d": 0.66, "Ga 4s": 0.041, "Ga 4p": 0.26}}, "structure": {"cell": {"a": 8.405, "b": 8.648, "c": 9.863}, "sites": [["Zr", "8l", 0, 0.3036, 0.2351], ["Zr", "8m", 0.19, 0, 0.1683], ["Zr", "8n", 0.2931, 0.3092, 0], ["Fe", "4g", 0, 0.1682, 0], ["Fe", "4i", 0, 0, 0.3789], ["Ga", "2b", 0, 0.5, 0.5], ["Ga", "2d", 0.5, 0, 0.5]], "relaxed_in": "r²SCAN", "starting_structure": "a calculated one from the Alexandria database"}, "ground_state": {"method": "r²SCAN", "program": "our DFT code", "energy_above_hull_meV_per_atom": 146, "magnetic_order": "ferrimagnetic", "kind_of_order_is_decided_in_this_method": false}, "notes_on_the_results": {"notes": ["Within 1.5 eV of the Fermi level the density of states, per eV and atom and averaged over about 0.1 eV, is highest (1.36) at +0.65 eV. Within 1.5 eV of the Fermi level it is lowest (0.87) at −0.05 eV.", "The remaining notes are on the crystal's structure and ground state.", "The magnetic order is undecided, since the lowest states are too close to rank with confidence."]}, "run_times": {"this_property": ["Our DFT code, r²SCAN single point with density of states (18 atoms, 6×6×6 k-mesh, 11×11×11 k-mesh for the density of states, spin-polarised): 1.8 min on 16 vCPUs (AMD EPYC)."]}}